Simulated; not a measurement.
{"formula": "Mg2Al2S5", "space_group": "P-3m1", "property": "point defect", "of": {"defect": "Tm on Mg's site"}, "method": {"name": "r²SCAN+rVV10 supercell at one k-point, searched from several starting structures in PBEsol, corrected for its size, and set against HSE06's band edges, with the 4f electrons of Tm held in the core, as many as Tm³⁺ has", "program": "VASP 6.6.1, with our DFT code for the band edges and the permittivity, and pydefect 0.10.1 for the correction", "known_error": "This sort of defect wasn't checked systematically, but donors' levels deeper than 0.1 eV were 0.4 eV from measured ones on average, and anion vacancies' 0.6 eV; any level at which the 4f shell of Tm gains or loses an electron is missing, and so is any charge that needs one; formation energies were 0.5 eV off for Schottky and Frenkel pairs, nearly all in halides, and a like calculation of neutral oxygen vacancies was 0.8 eV off."}, "notes": ["Charges from +1 to −1 were calculated, in a supercell of 63 atoms whose images lie 9.7 Å apart. There, at one mean-value k-point, away from Γ, VASP relaxed eleven defect structures with PBEsol, and then, with r²SCAN+rVV10, the best at each charge that the defect held. A relaxation stops, often at its first step in the second functional, once it is predicted to gain under 4 meV more in the first or 8 meV in the second, and that gain is counted. One that runs out of steps may have up to 50 meV left. The size correction (after Kumagai and Oba) uses a static permittivity of 6.6 to 9.6 by axis.", "This Tm has its usual valence at a charge of +1, so at −1 the last electrons may be trapped on the host's atoms beside it. Only the nearest neighbours are listed, so longer bonds may be left out. HSE06 often makes so wide a gap too narrow, by a few tenths of an eV or, in the widest, by over 2 eV, so levels may lie further from one edge or both than is given, and one just inside the true gap may be missed. The edges' error also passes into the formation energies of charged states, and of those with a shallow or localised carrier.", "The remaining notes are on the crystal's structure and ground state.", "The gap in r²SCAN+rVV10 is typically 20 to 30% too narrow, by our tests."], "caution": "Some of these results are doubtful; see the notes after them.", "values": {"host_band_gap_eV": 2.94, "stable_charges": null, "transition_levels": [{"charges": "+1/0", "above_valence_band_eV": null, "below_conduction_band_eV": null}], "formation_energy_with_fermi_level_at_valence_band_top_eV": {"+1": -2.06, "0": null}, "formation_energy_with_fermi_level_in_mid_gap_eV": -0.59, "growth_for_these_energies": {"favours_the_defect": "most", "chemical_potentials_from_elements_at_0_K_eV": {"Tm": -2.8, "Mg": -1.23}, "in_equilibrium_with": ["the phases into which the crystal would decompose, in its place", "elemental Al", "solid MgS from the Materials Project", "solid MgAl₂S₄ from the Materials Project", "solid Tm₂MgS₄ from the Materials Project"]}}, "structure": {"cell": {"a": 3.683, "c": 15.205}, "sites": [["Mg", "2d", "1/3", "2/3", 0.0992], ["Al", "2d", "1/3", "2/3", 0.6692], ["S", "1a", 0, 0, 0], ["S", "2d", "1/3", "2/3", 0.3934], ["S", "2d", "1/3", "2/3", 0.811]], "relaxed_in": "r²SCAN+rVV10", "starting_structure": "a calculated one, made by putting other elements into a structure from the Materials Project or the Crystallography Open Database and relaxing it with the learned potential PET-OMat"}, "ground_state": {"method": "r²SCAN+rVV10", "program": "our DFT code", "energy_above_hull_meV_per_atom": 29, "magnetic_order": "none"}, "notes_on_the_results": {"notes": ["Aligned by the mean electrostatic potential, HSE06's valence-band top lies 0.41 eV below r²SCAN+rVV10's, and its conduction-band bottom 0.09 eV above r²SCAN+rVV10's, whose gap is 2.44 eV with the supercell's settings. Unless it is said below, a deep level stays put while those edges move, so its depth changes by that edge's shift.", "The level (+1/0) isn't settled: at a charge of 0, the search for a trapped electron found only one that has at most a quarter of its orbital on any one atom, and whose depth this method can't give. Such a carrier can still be a small polaron that one atom shares with its neighbours. By r²SCAN or r²SCAN+rVV10, with the self-interaction taken out, most that we examined had over two thirds of their orbital on seven atoms. Whatever that state's energy, the charges +1 and −1 cross 2.60 eV above the valence-band top and 0.33 eV below the conduction-band bottom, so the donor level is at least that deep.", "At a charge of +1, it has 6 S at 2.64 Å, where Mg had 6 S at 2.53 to 2.61 Å. At a charge of −1, it has 6 S at 2.59 to 2.69 Å, where Mg had 6 S at 2.53 to 2.61 Å.", "These energies put the crystal 29 meV per atom above its competing phases of other formulas, which is within the functional's error, so it is taken as level with them, which narrows the chemical potentials' range or fixes them.", "The 4f electrons of Tm are held in the core, so any band edge, level or trapping that they would bring is left out. At a charge of −1 the extra electrons spread widely from each of the search's usual starting structures that settled in PBEsol, whose conduction band lies too low. So four distorted starting structures were relaxed again at a k-point where that band lies 0.18 eV higher. The lowest structure that kept those electrons localised was relaxed in r²SCAN+rVV10 at the usual k-point, and kept them there too.", "These further numbers aren't settled. A state at a charge of 0 isn't counted, since a carrier might trap itself more deeply. If it is counted, then by r²SCAN+rVV10's own states, at +1, 0 and −1, the metastable (+1/0) lies 0.11 eV below the conduction-band bottom. At a charge of 0 the search for a trapped electron found one that is bound by 0.44 eV, but only 16% of it lies on its leading atom. The distortion that traps the electron costs 1.32 eV, so that its light would peak at 1.18 eV.", "Whether a charge more negative than 0 is stable isn't known, since that turns on an energy that this method can't give.", "These numbers aren't settled, and are only for information. The charges that came out stable are +1 and −1. With the Fermi level at the valence-band top, the formation energy came out at 0.80 eV or less at a charge of 0 and 3.15 eV at −1. A bound isn't a run's energy, but that of the next charge with a weakly bound carrier added. Counted from the valence-band top, the runs put the level (+1/−1) at 2.60 eV.", "With the Fermi level less than 2.06 eV above the valence-band top its energy is below zero, so it would form until it had pushed the Fermi level back."]}, "run_times": {"this_property": ["Our DFT code, r²SCAN single point, 2 runs (9 atoms): 6 s (300 k-points) and 8 s (72 k-points) on 4 vCPUs (AMD EPYC).", "Our DFT code, r²SCAN single point with band energies, 2 runs (9 atoms, 72 k-points): 7 s (bands at 26 k-points) and 11 s (bands at 74 k-points) on 4 vCPUs (AMD EPYC).", "Our DFT code, HSE06 single point with band energies (9 atoms, 72 k-points, bands at 1 k-point): 22 s on 16 vCPUs (AMD EPYC).", "Our DFT code, r²SCAN single point with band energies (9 atoms, 144 k-points, bands at 4 k-points): 6 s on 4 vCPUs (Intel Xeon 6975P-C).", "Our DFT code, r²SCAN DFPT Γ-point phonons, permittivity and Born charges with their ground state (9 atoms, 144 k-points, further k-points of its own for the field's response): 74 s on 4 vCPUs (Intel Xeon 6975P-C).", "pydefect, finite-size charge corrections, 14 runs: 2 to 4 s each on 4 vCPUs, summing to 32 s.", "Its runs, timed or not, include those on the perfect crystal, and any on an element, but not those behind its hull of competing phases."]}}